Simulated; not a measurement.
{"what": "The passage of one Mo atom through monolayer InSe with no defect.", "series": ["Metals through monolayer InSe with no defect (the metal changes)", "Mo through openings in monolayer InSe (the opening changes)", "Mo through sheets with no defect (the sheet changes)"], "method": "Plane-wave PAW DFT in our DFT code, with a smooth cutoff about 450 eV, Gaussian smearing of 0.01 eV, a dipole correction and a search for lower electronic states at each minimum and top. Structures, and every value that names no other method, are from r²SCAN+rVV10 on Γ alone, at its own lattice constant. The values of HSE06+rVV10, rev-vdW-DF2, RPBE are single points at those structures, and not their own minima or saddles. HSE06's rVV10 has our DFT code's own fitted damping. RPBE has no dispersion. Each value under energies includes the change that r²SCAN+rVV10 gave on a Γ-centred 3×3 k-mesh. The periodic cell is neutral, with one guest, and the sheet free-standing, with no substrate, metal film or field. Energies are static, with no zero-point or thermal terms, and with collinear spin and no spin–orbit coupling.", "search": "The learned potential PET-MAD-S 1.6 proposed the structures: it dropped the atom on up to ten spots of each face (or of one, where they're alike) and put it at 16 random places in the sheet, all within 2.9 Å of the cell's middle, and relaxed 5 ways through, of which 2 had their minima relaxed in DFT. The minima and tops given here were then relaxed in r²SCAN+rVV10, with every atom free and the cell fixed, the tops by a climbing elastic band. The atom was also dropped on any of the usual sites that those lacked in r²SCAN+rVV10 itself. The path is the lowest over all those hops, which may be joined through copies by symmetry. Hops that looked far lower than the highest weren't climbed. No path was tried on which the atom stays behind in place of one of the sheet's, so a lower route may exist.", "lab_check": "The barriers are unchecked, as we found no measured one for a metal's passage through a known opening. Against related measurements, mostly on supported sheets or bulk crystals, r²SCAN+rVV10 missed two of our marks. Taking a top under the free atom's energy plus 0.3 eV as passable, it gave 4 of 5 reported outcomes (3 of them inferred with DFT's help), but not the only one that was blocked, Au at bilayer silica. For K on graphene it gave a binding 46% (0.46 eV) stronger, and a height just over 7% lower, than those on graphite, against marks of 25% and 7%. It met our marks on 6 bond lengths in graphene's holes (1.2% off on average; 4 are EXAFS fits of N-doped carbon powders) and on adatoms' sites and magnetism (5 of 6 right, but not Co's site).", "known_errors": "The search can miss a lower path or minimum. A second one, with other random starts and twice the effort, moved 5 of 58 random cases' barriers by over 0.1 eV: one down by 0.4 eV (53%), and four up by 8 to 14%. Another learned potential led DFT to a barrier over 0.1 eV lower in 2 of 27 (by 4 to 5%), and to such a deeper minimum in 1 of 28 (by 7% of its binding). Cells about twice as large moved 10 barriers by 0.05 eV on average (1.5% of their mean, but 45% of the smallest), and their binding energies by up to 7%, though the cases that depend most on the k-mesh weren't among them. In 4 cases VASP, on the same structures, differed by up to 0.02 eV in the barrier (at most 8%) and up to 0.13 eV in the binding energy (29% of that one).", "definitions": "A minimum counts if the guest has pulled none of the sheet's atoms from its place, or else only where no other was found. A landing is the lowest such one that an atom dropped from that side relaxed into, which can lie within the sheet, or at which the proposed paths stopped at over 3.2 Å from the middle on that side, if the way from there has the same top. A barrier is the path's top over that landing, so it leaves out the energy to get away again afterwards. The binding energy is the free atom's and the empty sheet's, less that of the deepest minimum that counts, which needn't lie on the path. A height is over the sheet's middle plane, as that lies about the atom. The solid metal is bcc Mo. An atom is out of its place if it has lost over half of its bonds or, except at a landing, if the guest has taken its site. Such exchanges weren't searched for, and can lie much deeper.", "doubts": ["Some of these results are doubtful; see the notes after them."], "empty_sheet": {"cell": "In32Se32", "unstrained_lattice_constant_A": 4.007, "faces_are_alike": true, "widest_straight_channel_radius_to_the_nuclei_A": 2.31, "cell_moment_muB": {"r²SCAN+rVV10": 0.0, "HSE06+rVV10": 0.0, "rev-vdW-DF2": 0.0, "RPBE": 0.0}, "highest_filled_and_lowest_empty_level_from_the_upper_vacuum_eV": {"r²SCAN+rVV10": [-6.32, -4.19], "HSE06+rVV10": [-6.59, -4.11]}}, "free_atom_moment_muB": {"r²SCAN+rVV10": 6.0, "HSE06+rVV10": 6.0, "rev-vdW-DF2": 6.0, "RPBE": 6.0}, "outcome": "A trap lies on the path, out of which the atom has to climb about 1.3 eV in r²SCAN+rVV10, more than the barrier from above. The highest hop stays outside the sheet, on one face, so the crossing itself is easier than the barrier. In r²SCAN+rVV10 the cell's moment is 6 μB at the upper landing and 4 at the top, so the barrier assumes that the spin changes freely on the way.", "energies": {"barrier_from_above_eV": {"r²SCAN+rVV10": 0.23, "HSE06+rVV10": 0.19, "rev-vdW-DF2": 0.09, "RPBE": 0.25}, "binding_energy_eV": {"r²SCAN+rVV10": 2.49, "HSE06+rVV10": 2.63, "rev-vdW-DF2": 3.18, "RPBE": 2.25}, "top_over_the_free_atom_eV": {"r²SCAN+rVV10": -0.65, "HSE06+rVV10": -0.79, "rev-vdW-DF2": -1.18, "RPBE": -0.38}, "top_over_the_deepest_minimum_eV": {"r²SCAN+rVV10": 1.84, "HSE06+rVV10": 1.84, "rev-vdW-DF2": 2.0, "RPBE": 1.87}, "deepest_minimum_over_the_solid_metal_eV": {"r²SCAN+rVV10": 3.5}, "top_over_the_solid_metal_eV": {"r²SCAN+rVV10": 5.34}}, "agreement": {"barrier_from_above": "The 4 functionals span 0.16 eV (70% of r²SCAN+rVV10's value), and agree on the sign.", "binding_energy": "The 4 functionals span 0.93 eV (37% of r²SCAN+rVV10's value), and agree on the sign.", "top_over_the_free_atom": "The 4 functionals span 0.80 eV (123% of r²SCAN+rVV10's value), and agree on the sign."}, "landing_from_above": {"height_A": 4.36, "nearest_neighbours_A": {"Se": [2.79, 2.79, 2.79]}, "guest_hirshfeld_moment_muB": 4.65, "guest_bader_charge_e": 0.54, "largest_move_of_a_sheet_atom_A": 0.06, "cell_moment_muB": {"r²SCAN+rVV10": 6.0, "HSE06+rVV10": 6.0, "rev-vdW-DF2": 6.0, "RPBE": 6.0}, "highest_filled_and_lowest_empty_level_from_the_upper_vacuum_eV": {"r²SCAN+rVV10": [-4.33, -4.01], "HSE06+rVV10": [-4.27, -3.91]}}, "deepest_minimum": {"height_A": -0.0, "nearest_neighbours_A": {"In": [2.76, 2.76, 2.76, 2.76, 2.76, 2.76]}, "guest_hirshfeld_moment_muB": 1.54, "guest_bader_charge_e": 0.12, "largest_move_of_a_sheet_atom_A": 0.34, "cell_moment_muB": {"r²SCAN+rVV10": 2.0, "HSE06+rVV10": 2.0, "rev-vdW-DF2": 2.0, "RPBE": 2.0}, "highest_filled_and_lowest_empty_level_from_the_upper_vacuum_eV": {"r²SCAN+rVV10": [-5.55, -4.36], "HSE06+rVV10": [-5.88, -4.19]}}, "top_of_the_path": {"height_A": 3.76, "nearest_neighbours_A": {"Se": [2.61, 2.61, 2.82], "In": [2.95]}, "guest_hirshfeld_moment_muB": 3.97, "guest_bader_charge_e": 0.62, "largest_move_of_a_sheet_atom_A": 0.27, "cell_moment_muB": {"r²SCAN+rVV10": 6.0, "HSE06+rVV10": 4.0, "rev-vdW-DF2": 4.0, "RPBE": 4.0}, "about_the_moments": "On the finer k-mesh r²SCAN+rVV10 gives the cell 4.22 μB, so these moments, and the splitting of any levels, come partly from the coarser one.", "highest_filled_and_lowest_empty_level_from_the_upper_vacuum_eV": {"r²SCAN+rVV10": [-4.18, -4.12], "HSE06+rVV10": [-4.21, -4.03]}, "energy_of_bending_the_sheet_alone_eV": 0.4}, "path": {"about": "From above to below, in r²SCAN+rVV10, without the finer mesh. Energies count from the landing from above, and the images' include the smearing's entropy.", "steps": [{"minimum_eV": 0.0, "height_A": 4.36, "nearest_neighbours_A": {"Se": [2.79, 2.79, 2.79]}}, {"hop": "climbed", "top_eV": 0.27, "images_height_A": [4.36, 4.36, 3.76, 3.31, 2.97, 2.93, 2.94], "images_eV": [0.0, 0.0, 0.27, -0.48, -0.61, -0.94, -1.04], "images_cell_moment_muB": [6.0, 6.0, 4.0, 4.0, 4.0, 2.0, 2.0]}, {"minimum_eV": -1.04, "height_A": 2.94, "nearest_neighbours_A": {"Se": [2.35, 2.68, 2.69], "In": [2.69, 2.69]}}, {"hop": "a copy of another by symmetry", "top_eV": -0.12, "images_height_A": [2.94, 2.88, 2.87, 2.6, 1.97, 1.54, 1.21, 0.9, 0.83], "images_eV": [-1.04, -0.83, -0.62, -0.42, -0.12, -0.23, -0.24, -0.66, -0.96], "images_cell_moment_muB": [2.0, 2.0, 4.0, 4.0, 4.0, 4.0, 4.0, 0.0, 0.0]}, {"minimum_eV": -0.96, "height_A": 0.83, "nearest_neighbours_A": {"In": [2.66, 2.66, 2.66, 2.93, 2.93, 2.93]}}, {"hop": "climbed", "top_eV": -0.45, "images_height_A": [0.83, 0.38, -0.06, -0.55, -0.83], "images_eV": [-0.96, -0.45, -0.77, -0.54, -0.96], "images_cell_moment_muB": [0.0, 2.0, 2.0, 2.0, 0.0], "its_dips_relaxed": [{"minimum_eV": -0.86, "height_A": 0.0, "nearest_neighbours_A": {"In": [2.76, 2.76, 2.76, 2.76, 2.87, 2.87], "Se": [2.85, 2.86]}}]}, {"minimum_eV": -0.96, "height_A": -0.83, "nearest_neighbours_A": {"In": [2.66, 2.66, 2.66, 2.93, 2.93, 2.93]}}, {"hop": "climbed", "top_eV": -0.12, "images_height_A": [-0.83, -0.9, -1.21, -1.54, -1.97, -2.6, -2.87, -2.88, -2.94], "images_eV": [-0.96, -0.66, -0.24, -0.23, -0.12, -0.42, -0.62, -0.83, -1.04], "images_cell_moment_muB": [0.0, 0.0, 4.0, 4.0, 4.0, 4.0, 4.0, 2.0, 2.0]}, {"minimum_eV": -1.04, "height_A": -2.94, "nearest_neighbours_A": {"Se": [2.35, 2.68, 2.69], "In": [2.69, 2.69]}}, {"hop": "a copy of another by symmetry", "top_eV": 0.27, "images_height_A": [-2.94, -2.93, -2.97, -3.31, -3.76, -4.36, -4.36], "images_eV": [-1.04, -0.94, -0.61, -0.48, 0.27, 0.0, 0.0], "images_cell_moment_muB": [2.0, 2.0, 4.0, 4.0, 4.0, 6.0, 6.0]}, {"minimum_eV": 0.0, "height_A": -4.36, "nearest_neighbours_A": {"Se": [2.79, 2.79, 2.79]}}], "higher_paths_tops_eV": [0.44]}, "structures": {"about": "Cartesian positions in Å, from r²SCAN+rVV10, of the guest and of 24 of the sheet's atoms about its way.", "cell": [[16.03, 0.0, 0.0], [-8.015, 13.882, 0.0], [0.0, 0.0, 19.0]], "empty": ["In 0.00 2.31 1.39", "In 0.00 2.31 -1.39", "Se 2.00 1.16 2.67", "Se 2.00 1.16 -2.67", "Se 0.00 4.63 2.67", "Se 0.00 4.63 -2.67", "In 2.00 -1.16 1.39", "In 2.00 -1.16 -1.39", "Se 4.01 -2.31 2.67", "Se 4.01 -2.31 -2.67", "In 4.01 2.31 1.39", "In 4.01 2.31 -1.39", "Se -4.01 -2.31 2.67", "Se -4.01 -2.31 -2.67", "In -4.01 2.31 1.39", "In -4.01 2.31 -1.39", "Se -2.00 1.16 2.67", "Se -2.00 1.16 -2.67", "In 0.00 -4.63 1.39", "In 0.00 -4.63 -1.39", "In -2.00 -1.16 1.39", "In -2.00 -1.16 -1.39", "Se 0.00 -2.31 2.67", "Se 0.00 -2.31 -2.67"], "landing_from_above": ["Mo 0.00 0.00 4.35", "In 0.00 2.35 1.35", "In 0.00 2.32 -1.44", "Se 1.95 1.13 2.70", "Se 2.02 1.16 -2.68", "Se 0.00 4.62 2.67", "Se 0.00 4.64 -2.68", "In 2.03 -1.17 1.35", "In 2.01 -1.16 -1.44", "Se 4.00 -2.31 2.67", "Se 4.02 -2.32 -2.68", "In 4.03 2.33 1.41", "In 4.02 2.32 -1.40", "Se -4.00 -2.31 2.67", "Se -4.02 -2.32 -2.68", "In -4.03 2.33 1.41", "In -4.02 2.32 -1.40", "Se -1.95 1.13 2.70", "Se -2.02 1.16 -2.68", "In 0.00 -4.65 1.41", "In 0.00 -4.65 -1.40", "In -2.03 -1.17 1.35", "In -2.01 -1.16 -1.44", "Se 0.00 -2.26 2.70", "Se 0.00 -2.33 -2.68"], "deepest_minimum": ["Mo -2.00 1.16 0.00", "In -0.03 2.29 1.56", "In -0.03 2.30 -1.56", "Se 2.04 1.15 2.70", "Se 2.04 1.16 -2.70", "Se 0.01 4.66 2.70", "Se 0.02 4.66 -2.70", "In 1.98 -1.15 1.39", "In 1.98 -1.14 -1.39", "Se 4.00 -2.31 2.65", "Se 4.00 -2.31 -2.66", "In 4.02 2.32 1.39", "In 4.01 2.33 -1.39", "Se -4.03 -2.35 2.70", "Se -4.03 -2.34 -2.70", "In -3.97 2.30 1.56", "In -3.98 2.29 -1.56", "Se -2.00 1.15 3.01", "Se -2.00 1.16 -3.01", "In 0.00 -4.64 1.39", "In 0.00 -4.63 -1.39", "In -2.01 -1.12 1.56", "In -2.00 -1.12 -1.56", "Se 0.02 -2.35 2.70", "Se 0.02 -2.34 -2.70"], "top_of_the_path": ["Mo -0.34 -0.20 3.76", "In -0.02 2.42 1.34", "In 0.00 2.34 -1.44", "Se 1.90 1.10 2.66", "Se 2.00 1.15 -2.68", "Se 0.02 4.68 2.68", "Se 0.00 4.66 -2.69", "In 2.09 -1.23 1.34", "In 2.03 -1.17 -1.44", "Se 4.06 -2.32 2.68", "Se 4.04 -2.33 -2.69", "In 4.01 2.31 1.42", "In 3.99 2.31 -1.39", "Se -3.98 -2.30 2.71", "Se -3.98 -2.30 -2.62", "In -4.17 2.40 1.34", "In -4.04 2.33 -1.45", "Se -2.08 1.42 2.68", "Se -2.01 1.15 -2.64", "In -0.01 -4.81 1.34", "In 0.00 -4.67 -1.45", "In -1.96 -1.13 1.48", "In -1.98 -1.15 -1.32", "Se 0.19 -2.51 2.68", "Se -0.01 -2.32 -2.64"]}, "notes_on_the_results": {"doubts": ["The top is a crossing of two electronic states, and not a smooth saddle. Other functionals would put that crossing elsewhere, so their single points there are probably too low."]}, "run_times": ["relaxation with r²SCAN+rVV10 in our DFT code (4 atoms): 9 s on 8 vCPUs (AMD EPYC).", "starting structures, relaxed by the learned potential PET-MAD-S 1.6 (64 atoms): 29 s on 4 vCPUs (AMD EPYC).", "r²SCAN+rVV10 relaxations in our DFT code, with searches for lower electronic states, 12 runs (64 to 65 atoms): 48 to 583 s each on 16 vCPUs (AMD EPYC).", "a search for resting places and paths, by the learned potential PET-MAD-S 1.6 (65 atoms): 586 s on 8 vCPUs (Intel Xeon).", "r²SCAN+rVV10 climbing elastic band in our DFT code, with a search for lower electronic states at its top, 6 runs (65 atoms): 661 to 3,181 s each on 16 vCPUs (AMD EPYC).", "single points in our DFT code, with searches for lower electronic states, by r²SCAN+rVV10, rev-vdW-DF2, RPBE, 5 runs (1 to 65 atoms): 29 to 591 s each on 16 vCPUs (AMD EPYC).", "HSE06+rVV10 single point in our DFT code, started from r²SCAN+rVV10's, with searches for lower electronic states, 5 runs (1 to 65 atoms): 16 to 32 s each on one H200.", "single points in our DFT code, with searches for lower electronic states, by r²SCAN+rVV10 (64 atoms): 50 s on 16 vCPUs (AMD EPYC).", "r²SCAN+rVV10 relaxation of the solid metal in our DFT code (1 atoms): 9 s on 8 vCPUs (AMD EPYC)."]}